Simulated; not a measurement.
{"formula": "MgSiP2", "space_group": "I-42d", "property": "point defect", "of": {"defect": "Li on Mg's site"}, "method": {"name": "HSE06 supercell at one k-point, with the atoms held where r²SCAN left them after a search in PBEsol, and corrected for its size", "program": "VASP 6.6.1, with our DFT code for the band gap and the permittivities, and pydefect 0.10.1 for the correction", "known_error": "Only two deep acceptors' levels were checked, which were 0.06 and 0.13 eV deeper than measured; it binds localised holes less deeply than our study in r²SCAN, by up to 2 eV in the widest gaps."}, "notes": ["Charges from +3 to −1 were calculated, in a supercell of 48 atoms whose images lie 10.4 Å apart. There, at one mean-value k-point, away from Γ, VASP relaxed 14 defect structures with PBEsol, and then, with r²SCAN, the best at each charge that the defect held. A relaxation stops, often at its first step in the second functional, once it is predicted to gain under 4 meV more in the first or 8 meV in the second, and that gain is counted. One that runs out of steps may have up to 50 meV left. The size correction (after Kumagai and Oba) uses a static permittivity of 10.0 to 10.4 by axis.", "Only the nearest neighbours are listed, so longer bonds may be left out.", "The remaining notes are on the crystal's structure and ground state.", "The gap in r²SCAN is typically 20 to 30% too narrow, by our tests."], "values": {"host_band_gap_eV": 2.0, "stable_charges": [0, -1], "further_charges_may_be_stable": true, "transition_levels": [{"charges": "0/-1", "above_valence_band_eV": 0.35, "below_conduction_band_eV": 1.65}]}, "structure": {"cell": {"a": 5.722, "c": 10.192}, "sites": [["Mg", "4a", 0, 0, 0], ["Si", "4b", 0, 0, 0.5], ["P", "8d", 0.2927, 0.25, 0.125]], "relaxed_in": "r²SCAN", "starting_structure": "a calculated one from the Open Quantum Materials Database"}, "ground_state": {"method": "r²SCAN", "program": "our DFT code", "energy_above_hull_meV_per_atom": 0, "magnetic_order": "none"}, "notes_on_the_results": {"notes": ["VASP then ran HSE06 on three of the defect's structures and on the perfect cell, with the atoms held. Those are the states that were stable in r²SCAN or might become so, and the hybrid hasn't tested any other charge. The valence-band top is the perfect cell's highest level, moved by r²SCAN's step from its k-point to the true top, and the gap of 2.0 eV is HSE06's by our DFT code.", "As the Fermi level rises through the gap, the defect's charge goes from 0 to −1. (0/−1) lies 0.35 eV above the valence-band top and 1.65 eV below the conduction-band bottom. No positive state was found to be stable in the gap (but no starting structure put a second hole into the first one's distortion).", "Counting from the valence-band top, the study from r²SCAN's energies, in the same gap, has (0/−1) at 0.46 eV. That study's energy at a charge of 0 isn't plain r²SCAN's, whose self-interaction tends to spread a carrier. The trapped hole's energy is taken from its orbital, as calculated in the same structure without that carrier.", "At a charge of −1, it has 4 P at 2.49 Å, where Mg had 4 P at 2.54 Å. At a charge of 0, with one unpaired electron and 46% of the atoms' spin on one P, it has 4 P at 2.44 to 2.69 Å, where Mg had 4 P at 2.54 Å.", "With self-interaction taken out, the study in r²SCAN traps a hole 0.46 eV from the valence-band top, at a charge of 0. Methods can differ by half an eV or more on such a carrier, even on one structure."]}, "run_times": {"this_property": ["Our DFT code, r²SCAN single point (8 atoms, 75 k-points): 5 s on 4 vCPUs (AMD EPYC).", "Our DFT code, HSE06 single point with band energies (8 atoms, 75 k-points, bands at 4 k-points): 31 s on 16 vCPUs (AMD EPYC).", "Our DFT code, r²SCAN single point with band energies (8 atoms, 5×5×5 k-mesh, bands at 4 k-points): 7 s on 4 vCPUs (AMD EPYC).", "Our DFT code, r²SCAN DFPT Γ-point phonons, permittivity and Born charges with their ground state (8 atoms, 5×5×5 k-mesh, 5×5×5 k-mesh for the density and further k-points of its own for the field's response): 1.8 min on 4 vCPUs (Intel Xeon).", "pydefect, finite-size charge corrections, 20 runs: 2 to 3 s each on 4 vCPUs, summing to 42 s.", "Its runs, timed or not, include those on the perfect crystal, and the semilocal search for the defect's structures."]}}